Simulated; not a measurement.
{"conductor": "TaC (rock salt)", "boundary": "Σ3 (22-1)/(001)[1-10] asymmetric tilt boundary", "disorientation_deg": 60.0, "series": ["The resistance of grain boundaries in TaC (rock salt): the misorientation of the (111) twin, on other planes through [1-10]", "The resistance of the Σ3 (22-1)/(001)[1-10] asymmetric tilt boundary in cubic conductors"], "method": "Landauer transmission at zero bias between two semi-infinite perfect crystals, from plane-wave PAW DFT in our DFT code, in r²SCAN, PBEsol, LAK (the meta-GGA of Lebeda, Aschebrock and Kümmel) and PBEsol+SOC (with spin–orbit coupling), all on one structure. The junction's potential comes from a slab of 134 atoms, with about 15 Å or more of each crystal, k-points that span 57 Å or more, Fermi–Dirac occupations at 300 K and no search for lower electronic states. Each crystal's potential comes from a bulk run of its own. The plane waves fade out smoothly around 390 eV in r²SCAN, 390 eV in PBEsol, 570 eV in LAK and 390 eV in PBEsol+SOC. The conductance per area, G, is averaged over the electrons' energies at 300 K, with the atoms at rest, and is summed over 593 inequivalent k-points in r²SCAN, which the program refined. With G₁ and G₂ the perfect crystals' ballistic conductances, the specific resistance is 1/G − (1/G₁ + 1/G₂)/2, a formula that takes the arriving electrons' directions to be randomised. 1 fΩ m² is 10⁻¹⁵ Ω m². In r²SCAN, PBEsol, LAK and PBEsol+SOC we left out the program's second self-consistent run, at 300 K and on refined k-points.", "structure_found_by": "The clean boundary is flat, ordered and at 0 K. 3,009 trials on interatomic potentials, ranked by the learned potential PET-MAD, proposed its forms, at the crystal's own composition. r²SCAN relaxed the best in a periodic bicrystal, whose boundaries are about 14 Å apart, and this is the lowest that ended soundly, or the simplest that ties with it. It was then set between two perfect crystals at r²SCAN's lattice, which were held at the offset of that bicrystal's grains, and r²SCAN relaxed the 19 Å between them again, in a slab with about 7 Å or more of each.", "tests": "On 15 ordered grain boundaries in 11 conductors, 25 Å of each crystal in the slab changed the resistance by at most 0.5%. Relaxing a region about 10 Å thicker around each of those boundaries changed its resistance by at most 2%. As a second code, SIESTA with TBtrans repeated 200 of our smaller ordered boundaries in PBEsol, on the same structures and by the same formula. Of those, 95 had a guest, and 183 were drawn at random. It gave no result on 2 more. Our DFT code's whole resistance differed from SIESTA's by a median 1.3%, and by at most 20%.", "lab_check": "We found no usable measurement of the resistance of a boundary or fault in such a compound. On elemental metals' clean boundaries this method missed its lab check, as in earlier studies, since real polycrystals resisted up to several times as much.", "doubts": ["Some of these results are doubtful; see the notes after them."], "results": {"r²SCAN": {"specific_resistance_fOhm_m2": 1.9, "conductance_per_fOhm_m2": 0.348, "perfect_crystal's_ballistic_conductance_per_fOhm_m2": {"lower grain": 1.12, "upper grain": 0.942}, "percent_of_channels_reflected": {"lower grain": 69.0, "upper grain": 63.1}, "percent_that_must_reflect_for_want_of_a_channel_at_the_same_wavevector_of_this_cell": {"lower grain": 26.0, "upper grain": 11.0}, "program's_estimate_of_the_k_sum's_error_in_the_conductance_percent": 0.7}, "PBEsol": {"specific_resistance_fOhm_m2": 1.86, "conductance_per_fOhm_m2": 0.3524, "perfect_crystal's_ballistic_conductance_per_fOhm_m2": {"lower grain": 1.12, "upper grain": 0.942}, "percent_of_channels_reflected": {"lower grain": 68.5, "upper grain": 62.6}, "percent_that_must_reflect_for_want_of_a_channel_at_the_same_wavevector_of_this_cell": {"lower grain": 26.0, "upper grain": 12.0}, "program's_estimate_of_the_k_sum's_error_in_the_conductance_percent": 0.8}, "LAK": {"specific_resistance_fOhm_m2": 1.89, "conductance_per_fOhm_m2": 0.3494, "perfect_crystal's_ballistic_conductance_per_fOhm_m2": {"lower grain": 1.13, "upper grain": 0.945}, "percent_of_channels_reflected": {"lower grain": 69.0, "upper grain": 63.0}, "percent_that_must_reflect_for_want_of_a_channel_at_the_same_wavevector_of_this_cell": {"lower grain": 26.0, "upper grain": 11.0}, "program's_estimate_of_the_k_sum's_error_in_the_conductance_percent": 0.7}, "PBEsol+SOC": {"specific_resistance_fOhm_m2": 1.86, "conductance_per_fOhm_m2": 0.3515, "perfect_crystal's_ballistic_conductance_per_fOhm_m2": {"lower grain": 1.12, "upper grain": 0.938}, "percent_of_channels_reflected": {"lower grain": 68.5, "upper grain": 62.5}, "percent_that_must_reflect_for_want_of_a_channel_at_the_same_wavevector_of_this_cell": {"lower grain": 26.0, "upper grain": 12.0}, "program's_estimate_of_the_k_sum's_error_in_the_conductance_percent": 0.8}}, "range_across_methods_as_percent_of_their_mean": 2.0, "resistivity_that_one_such_boundary_across_a_line_every_10_nm_would_add_uOhm_cm": {"r²SCAN": 19.0, "PBEsol": 18.6, "LAK": 18.9, "PBEsol+SOC": 18.6}, "copper_calculated_likewise": {"boundary": "Σ5 (210)[001] symmetric tilt boundary", "specific_resistance_fOhm_m2": {"r²SCAN": 0.142, "PBEsol": 0.14, "LAK": 0.146}, "this_boundary's_over_that": {"r²SCAN": 13, "PBEsol": 13, "LAK": 13}}, "the_boundary": {"about": "In r²SCAN, for the clean boundary in the periodic bicrystal. A bond joins unlike atoms within 2.79 Å. An atom is disturbed if its neighbours lie, as a root mean square, over a tenth of the shortest bond from their places in either grain.", "lattice_constants_A": [4.462, 4.462, 4.462], "energy_J_m2": 2.017, "excess_volume_A3_per_A2": 0.11, "repeat's_area_A2": 29.9, "the_boundary's_plane_is": "no mirror or glide plane", "disturbed_atoms_per_nm2": 50.2, "net_bonds_missing_per_nm2": 6.7, "shortest_distances_A": {"bicrystal": {"C–C": 1.53, "C–Ta": 2.08, "Ta–Ta": 2.61}, "bulk": {"C–C": 3.16, "C–Ta": 2.23, "Ta–Ta": 3.16}}}, "its_electrons": {"method": "r²SCAN", "percent_reflected_at_0.15_eV_below_the_Fermi_level_at_it_and_0.15_eV_above": [66, 66, 66], "least_and_most_Bader_charge_e": {"between_the_crystals": {"C": [-2.03, -1.37], "Ta": [1.55, 2.08]}, "in_the_lower_crystal": {"C": -2.01, "Ta": 2.01}}}, "structure": {"repeat_in_the_plane_A": [[3.155, 0.0, 0.0], [0.0, 9.4651, 0.0]], "lower_crystal": {"fills_the_heights_below_A": 5.059, "vectors_A": [[-3.155, 0.0, 0.0], [0.0, -9.4651, 0.0], [1.5775, -2.6292, 0.7436]], "atoms_A": [["Ta", 2.366, 4.47, 5.43], ["C", 2.366, 1.315, 7.661]]}, "atoms_between_A": [["C", 0.789, 9.211, 5.422], ["Ta", 2.366, 4.466, 5.441], ["C", 2.366, 6.588, 6.159], ["Ta", 0.789, 1.844, 6.17], ["C", 0.789, 3.949, 6.916], ["Ta", 2.366, 8.706, 6.907], ["C", 2.366, 1.315, 7.689], ["Ta", 0.789, 6.07, 7.628], ["C", 0.789, 8.171, 8.385], ["Ta", 2.366, 3.404, 8.369], ["C", 2.366, 5.529, 9.096], ["Ta", 0.789, 0.797, 9.198], ["Ta", 2.366, 7.653, 9.882], ["C", 0.789, 2.878, 9.916], ["Ta", 0.789, 4.977, 10.569], ["C", 2.366, 0.269, 10.716], ["C", 0.789, 7.149, 11.295], ["Ta", 2.366, 2.396, 11.484], ["C", 2.366, 4.442, 12.082], ["Ta", 0.789, 9.227, 12.228], ["Ta", 2.366, 6.469, 12.578], ["C", 0.789, 1.985, 12.938], ["Ta", 0.789, 4.13, 13.625], ["C", 0.789, 6.303, 14.298], ["Ta", 2.366, 1.475, 14.493], ["C", 0.789, 9.385, 14.511], ["Ta", 2.366, 7.96, 14.718], ["C", 2.366, 3.749, 15.204], ["C", 2.366, 4.55, 16.513], ["Ta", 0.789, 2.955, 16.615], ["Ta", 0.789, 6.193, 16.619], ["C", 2.366, 1.405, 16.775], ["C", 2.366, 7.745, 16.791], ["Ta", 0.789, 9.336, 16.801], ["C", 0.789, 6.096, 18.889], ["Ta", 2.366, 4.537, 18.9], ["C", 0.789, 2.973, 18.897], ["Ta", 2.366, 7.653, 18.927], ["C", 0.789, 9.279, 18.973], ["Ta", 2.366, 1.419, 19.002], ["C", 2.366, 4.539, 21.107], ["Ta", 0.789, 6.108, 21.166], ["C", 2.366, 1.39, 21.168], ["C", 2.366, 7.691, 21.16], ["Ta", 0.789, 2.968, 21.194], ["Ta", 0.789, 9.271, 21.194], ["C", 0.789, 6.115, 23.399], ["C", 0.789, 9.267, 23.421], ["C", 0.789, 2.965, 23.411], ["Ta", 2.366, 7.686, 23.374], ["Ta", 2.366, 1.38, 23.357], ["Ta", 2.366, 4.547, 23.353]], "upper_crystal": {"fills_the_heights_above_A": 24.504, "vectors_A": [[3.155, 0.0, 0.0], [0.0, 3.155, 0.0], [-1.5775, -1.5775, 2.2309]], "atoms_A": [["Ta", 0.789, 9.27, 21.157], ["C", 0.789, 6.115, 23.388]]}}, "notes_on_the_results": {"doubts": ["In the transmission's longer slab r²SCAN leaves a force of 0.48 eV/Å on a relaxed atom."]}, "run_times": ["r²SCAN relaxation between two leads, in our DFT code (88 atoms): 316 s on 32 vCPUs (AMD EPYC 9755).", "r²SCAN transmission in our DFT code (134 atoms): 106 s on one H100.", "PBEsol transmission in our DFT code (134 atoms): 92 s on one H100.", "LAK transmission in our DFT code (134 atoms): 125 s on one H100.", "PBEsol+SOC transmission in our DFT code (134 atoms): 505 s on one H100."]}